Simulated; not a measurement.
{"formula": "Sr2Pt4Ga3Sb", "space_group": "P-4m2", "property": "relaxed structure and formation energy", "method": {"name": "r²SCAN", "program": "our DFT code", "known_error": "On alloys and other crystals with few anions or none in our tests, it missed measured formation enthalpies by 0.05 eV per atom and volumes by 1.5% on average. Its competing phases and elements may have used any of our builds. Put on one zero, their energies agreed within 0.13 meV per atom in nine of ten, but about one magnetic run in fifty ended in another state."}, "notes": ["A learned potential took the relaxation's first steps, and DFT finished it. No distortion of lower symmetry was looked for, except any that an order of spins or orbitals brings, so the crystal may be unstable against one.", "The values with spin–orbit coupling rest on a further run, with no atom moved. All the others leave it out. In our tests on six compounds, our DFT code and VASP differed by 0.01 eV per atom on average in the coupling's effect on the formation energy.", "The hull is built from a list of measured and predicted phases of these elements, in the same method. Most of those were relaxed by a learned potential and then loosely by DFT, which in a few left the potential's cell as it was.", "In our tests the cohesive energies of 22 transition metals missed by 0.4 eV per atom on average, and a compound carries its elements' errors in proportion.", "The states at the Fermi level are averaged over about 0.1 eV.", "A label such as Pt1 counts that element's sites, in the structure's order.", "Our list of phases has no other structure of this formula, so none was compared."], "values": {"formation_energy_eV_per_atom": -0.91, "energy_above_hull_meV_per_atom": 34, "cohesive_energy_eV_per_atom": 4.65, "band_gap_eV": 0.0, "states_at_fermi_level_per_eV_per_atom": 0.36, "unenhanced_sommerfeld_coefficient_mJ_per_K2_per_mol_of_atoms": 0.85, "density_g_per_cm3": 10.36, "volume_Å3_per_atom": 20.61, "magnetic_order": "none", "formation_energy_with_spin_orbit_eV_per_atom": -0.88, "band_gap_with_spin_orbit_eV": 0.0, "states_at_fermi_level_with_spin_orbit_per_eV_per_atom": 0.37, "dimensions_of_bonding": 3, "is_polar": false, "nearest_neighbours_Å": {"Pt–Ga": 2.51, "Pt–Sb": 2.63, "Sr–Pt": 3.32}, "neighbours": {"Sr": "8 Pt (4 at 3.32 and 4 at 3.43 Å), 7 Ga (4 at 3.42, 2 at 3.46 and 1 at 3.63 Å) and 2 Sb at 3.46 Å", "Pt1 and Pt2": "4 Ga at 2.55 Å, 4 Pt at 3.19 Å and 4 Sr at 3.32 Å", "Pt3": "3 Ga (1 at 2.51 and 2 at 2.63 Å), 2 Sb at 2.63 Å and 4 Sr at 3.43 Å", "Ga1": "4 Pt at 2.63 Å, 4 Sb at 3.19 Å and 4 Sr at 3.46 Å [distorted cuboctahedron]", "Ga2": "5 Pt (1 at 2.51 and 4 at 2.55 Å) and 5 Sr (4 at 3.42 and 1 at 3.63 Å)", "Sb": "4 Pt at 2.63 Å, 4 Ga at 3.19 Å and 4 Sr at 3.46 Å [distorted cuboctahedron]"}, "shortest_distances_of_other_pairs_Å": {"Ga–Ga": 3.98}, "lowest_mixture_of_other_formulas": [{"formula": "SrPt3Ga2", "space_group": "P6/mmm", "share_of_atoms": 0.6, "formation_energy_eV_per_atom": -0.947, "structure_is_by_analogy": true}, {"formula": "PtGa", "space_group": "P6_3/mmc", "share_of_atoms": 0.2, "formation_energy_eV_per_atom": -0.708, "structure_is_from": "Alexandria"}, {"formula": "SrSb", "space_group": "P-62m", "share_of_atoms": 0.2, "formation_energy_eV_per_atom": -1.17, "structure_is_by_analogy": true}], "energy_above_that_mixture_meV_per_atom": 34}, "structure": {"cell": {"a": 4.512, "c": 10.126}, "sites": [["Sr", "2g", 0, 0.5, 0.2406], ["Pt", "1a", 0, 0, 0], ["Pt", "1b", 0.5, 0.5, 0], ["Pt", "2g", 0, 0.5, 0.6341], ["Ga", "1c", 0.5, 0.5, 0.5], ["Ga", "2g", 0, 0.5, 0.8823], ["Sb", "1d", 0, 0, 0.5]], "relaxed_in": "r²SCAN", "before_relaxation": {"source": "a calculated one from the Alexandria database", "space_group": "P-4m2", "cell": {"a": 4.55, "c": 10.232}, "sites": [["Sr", "2g", 0, 0.5, 0.2406], ["Pt", "1a", 0, 0, 0], ["Pt", "1b", 0.5, 0.5, 0], ["Pt", "2g", 0, 0.5, 0.6354], ["Ga", "1c", 0.5, 0.5, 0.5], ["Ga", "2g", 0, 0.5, 0.8823], ["Sb", "1d", 0, 0, 0.5]]}}, "notes_on_the_results": {"notes": ["The formation energy is relative to fcc Sr (ferromagnetic in r²SCAN, unlike the real metal; the moments lower that metal by about 8 meV per Sr atom), fcc Pt, α-Ga and rhombohedral Sb.", "No lower state came from starting with parallel or opposed spins."]}, "run_times": {"relaxation_and_ground_state": ["The learned potential PET-MAD, first guess at the structure, which DFT may not use (10 atoms): 12 s on 4 vCPUs (AMD EPYC).", "Our DFT code, r²SCAN single point, 9 runs (10 atoms): from 13 s (192 k-points, light settings) to 28 s (432 k-points) on 4 vCPUs (AMD EPYC), summing to 3.1 min.", "Our DFT code, r²SCAN single point, 3 runs (20 atoms, spin-polarised, light settings): from 21 s (98 k-points) to 38 s (128 k-points) on 16 vCPUs (AMD EPYC), summing to 80 s.", "Our DFT code, r²SCAN relaxation, 2 runs (10 atoms, 5 steps): 13 s (196 k-points) and 24 s (432 k-points) on 16 vCPUs (AMD EPYC).", "Our DFT code, r²SCAN single point with band energies (10 atoms, 216 k-points, bands at 121 k-points): 14 s on 16 vCPUs (AMD EPYC).", "Our DFT code, r²SCAN single point with density of states (10 atoms, 147 k-points, 1,176-point k-mesh for the density of states): 14 s on 16 vCPUs (AMD EPYC).", "Our DFT code, r²SCAN+SOC single point with density of states (10 atoms, 147 k-points, 1,176-point k-mesh for the density of states): 44 s on 16 vCPUs (AMD EPYC).", "Together these used 64 vCPU-minutes."]}}